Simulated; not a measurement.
{"material": "amorphous Nb₄₆Hf₃₃Ti₂₁ oxide", "family": "optical oxide films and glasses", "design": {"base": "Nb", "second": "Ti", "second_percent": 21, "third": "Hf", "third_percent": 33, "fourth": null, "fourth_percent": 0}, "nominal_atomic_percent": {"Hf": 10.22, "Nb": 14.24, "O": 69.04, "Ti": 6.5}, "method": "One cell of this glass, which learned potentials quenched from the melt and DFT then relaxed. One cell's values scatter about the glass's. Springs kept the hot anions from pairing. So fast a quench leaves more disorder than a real glass has, and the composition may really crystallise or unmix. VASP then calculated the cells in r²SCAN+rVV10 at one k-point, without spin. A cell counts as relaxed if no force is over 0.15 eV/Å. A learned potential proposes how the ions follow a strain or a field, and directions in which it slides are pinned. That can leave one cell's modulus a fifth too high. The moduli are Voigt's averages, an upper bound. Neighbours are counted within 1.32 times the cation's usual distance to its three nearest anions, and their means are over the cations. The mean bond length averages each kind of bond's median. The formation energy is from the elements' crystals and molecules, whose runs had their own cutoff and k-meshes, with no correction. The electrons' responses are plain r²SCAN's. The spectrum is of independent electrons on a finer mesh, with the empty bands raised by HSE06's shift. Tauc's line is fitted where α is 30,000 to 200,000 per cm, and no gap is given where it ends well below the cells' lowest transitions. The index is at 633 nm, from ε∞ in a finite field, with that spectrum's dispersion.", "check_against_measurements": {"summary": "Against measurements on dense films and bulk glasses of oxides and oxynitrides, this method's mean error, and its root-mean-square error in a change, were: density 1% low and 5% (45 cases); Young's modulus 18% low and 21% (29 cases); index 1% high and 3% (34 cases); dielectric constant κ 3% low and 37% (76 cases); Tauc gap 13% low and 23% (31 cases, and 1 with no value). Over amorphous materials of all sorts, they were 1% high and 2% for 50 bond lengths, and 1% high and 13% for 53 coordination numbers. No formation energy or thermal conductivity was compared.", "properties": {"density": {"bar": "met", "least_change_taken_as_resolved": "12%"}, "Young's modulus": {"bar": "missed, with an error in a change of 21% (23% among films), against a bar of 11% and 64% for predicting no change", "least_change_taken_as_resolved": "26%"}, "refractive index": {"bar": "missed, with an error in a change of 4.1% among films, against a bar of 3.5% and 19% for predicting no change", "least_change_taken_as_resolved": "7%"}, "dielectric constant κ": {"bar": "missed, with an error in a change of 37% (45% among films), against a bar of 15% and 90% for predicting no change", "least_change_taken_as_resolved": "57%"}, "Tauc gap": {"bar": "missed, with an error in a change of 23%, against a bar of 9% and 39% for predicting no change", "least_change_taken_as_resolved": "26%"}, "mean bond length": {"bar": "missed, with an error in a change of 2.7% among films, against a bar of 2% and 22% for predicting no change", "least_change_taken_as_resolved": "4%"}, "mean coordination number": {"bar": "missed, with an error in a change of 13% (15% among films), against a bar of 10% and 69% for predicting no change", "least_change_taken_as_resolved": "17%"}}}, "atoms_in_the_cell": {"Hf": 10, "Nb": 14, "O": 67, "Ti": 6}, "density_g_per_cm3": 5.723, "youngs_modulus_gpa": 89.014, "mean_coordination": 5.967, "mean_bond_length_angstrom": 2.011, "formation_energy_ev_per_atom": -3.192, "static_dielectric_constant": 18.869, "refractive_index": 2.168, "tauc_gap_ev": 4.266, "bulk_modulus_gpa": 65.985, "shear_modulus_gpa": 34.903, "electronic_dielectric_constant": 4.484, "hse06_gap_between_levels_at_gamma_ev": 4.231, "failures": [], "structure_from_the_learned_potential": {"cubic_cell_side_angstrom": 10.839, "positions_angstrom": {"Hf": [[6.583, 0.696, 2.069], [3.559, 1.766, 0.842], [6.776, 1.909, 6.461], [8.383, 4.401, 8.478], [2.457, 8.908, 7.777], [8.588, 8.921, 9.354], [5.611, 9.138, 7.569], [3.774, 6.665, 10.114], [3.904, 8.648, 1.929], [4.43, 0.025, 5.002]], "Nb": [[2.859, 5.623, 7.426], [8.655, 10.725, 4.582], [1.092, 6.834, 1.978], [6.028, 4.035, 0.793], [6.742, 7.029, 1.101], [4.97, 3.402, 8.592], [8.295, 7.25, 6.08], [10.145, 2.386, 5.927], [2.399, 1.644, 7.803], [6.343, 8.331, 3.933], [8.281, 1.476, 9.645], [4.738, 3.111, 3.605], [1.22, 9.211, 4.344], [9.922, 9.785, 1.668]], "O": [[4.942, 8.157, 0.083], [0.417, 10.495, 0.572], [10.001, 6.696, 5.849], [7.377, 5.282, 1.43], [0.206, 1.804, 4.321], [6.813, 4.13, 9.799], [1.629, 10.718, 8.382], [10.392, 8.205, 9.117], [6.624, 9.822, 9.333], [5.172, 5.717, 0.484], [7.606, 7.347, 10.346], [5.267, 1.93, 5.131], [5.417, 0.982, 0.296], [3.892, 9.537, 6.438], [4.341, 1.695, 8.074], [8.626, 9.568, 0.458], [4.564, 3.178, 10.422], [4.48, 9.127, 3.861], [10.147, 4.107, 5.155], [1.238, 9.287, 6.135], [7.879, 1.37, 0.563], [7.784, 8.437, 7.548], [6.584, 10.409, 4.004], [7.491, 5.79, 7.122], [2.841, 1.149, 6.121], [5.709, 4.516, 4.334], [1.955, 8.734, 2.47], [1.099, 7.321, 4.231], [4.563, 1.163, 2.86], [5.962, 7.892, 5.849], [10.444, 9.987, 3.79], [8.632, 0.191, 2.639], [6.769, 1.91, 8.554], [7.647, 7.979, 2.472], [4.234, 5.859, 6.116], [5.806, 9.748, 1.568], [2.159, 5.683, 9.394], [1.717, 5.051, 5.97], [0.41, 6.341, 0.318], [2.134, 8.56, 9.878], [0.743, 5.289, 2.988], [4.192, 3.637, 1.83], [1.524, 7.067, 7.557], [4.559, 5.283, 8.722], [10.353, 8.03, 1.999], [2.976, 3.136, 4.196], [8.27, 8.862, 4.917], [6.144, 10.794, 6.544], [9.648, 0.393, 6.083], [2.44, 1.443, 10.032], [4.021, 7.55, 8.191], [7.316, 6.441, 4.625], [3.004, 3.648, 7.855], [9.944, 5.531, 8.703], [5.322, 7.232, 2.666], [9.349, 2.962, 9.551], [7.992, 1.695, 4.836], [9.163, 0.018, 8.973], [5.989, 3.812, 6.906], [6.469, 2.832, 2.263], [2.904, 6.851, 1.23], [4.158, 9.959, 8.959], [1.905, 1.814, 2.008], [0.642, 2.415, 7.196], [8.574, 2.989, 7.002], [3.336, 10.369, 0.723], [2.468, 10.726, 4.055]], "Ti": [[0.414, 6.626, 9.295], [1.897, 10.372, 10.302], [1.894, 1.686, 3.748], [0.426, 5.567, 4.871], [5.963, 5.514, 5.835], [5.209, 10.089, 10.461]]}}, "structure_relaxed_by_dft": {"cubic_cell_side_angstrom": 10.885, "positions_angstrom": {"Hf": [[6.635, 0.704, 2.053], [3.616, 1.782, 0.827], [6.811, 1.902, 6.412], [8.41, 4.353, 8.456], [2.45, 8.958, 7.828], [8.603, 8.908, 9.406], [5.651, 9.195, 7.588], [3.784, 6.678, 10.215], [3.91, 8.732, 1.936], [4.386, 0.014, 5.083]], "Nb": [[2.933, 5.704, 7.493], [8.653, 10.801, 4.577], [1.095, 6.896, 1.998], [6.085, 4.063, 0.789], [6.752, 7.059, 1.142], [5.018, 3.438, 8.63], [8.317, 7.298, 6.086], [10.273, 2.461, 5.975], [2.436, 1.662, 7.935], [6.34, 8.408, 3.955], [8.327, 1.397, 9.648], [4.72, 3.063, 3.604], [1.216, 9.307, 4.374], [9.933, 9.8, 1.682]], "O": [[4.94, 8.196, 0.081], [0.388, 10.519, 0.595], [10.03, 6.746, 5.876], [7.41, 5.312, 1.46], [0.131, 1.805, 4.326], [6.885, 4.124, 9.843], [1.627, 10.76, 8.469], [10.397, 8.151, 9.195], [6.665, 9.876, 9.37], [5.193, 5.736, 0.529], [7.579, 7.378, 10.414], [5.205, 1.919, 5.186], [5.444, 0.966, 0.263], [3.906, 9.5, 6.468], [4.381, 1.718, 8.23], [8.651, 9.573, 0.458], [4.646, 3.193, 10.479], [4.46, 9.217, 3.863], [10.328, 4.174, 5.23], [1.251, 9.383, 6.168], [7.913, 1.342, 0.531], [7.779, 8.425, 7.602], [6.602, 10.421, 3.992], [7.54, 5.788, 7.116], [2.92, 1.051, 6.316], [5.756, 4.428, 4.338], [1.965, 8.819, 2.508], [1.116, 7.418, 4.281], [4.616, 1.169, 2.836], [6.004, 8.044, 5.833], [10.479, 10.061, 3.809], [8.653, 0.166, 2.617], [6.887, 1.901, 8.508], [7.662, 8.037, 2.494], [4.378, 5.882, 6.207], [5.815, 9.804, 1.554], [2.182, 5.699, 9.436], [1.844, 5.187, 5.973], [0.445, 6.383, 0.334], [2.128, 8.639, 9.943], [0.791, 5.36, 3.035], [4.187, 3.634, 1.843], [1.505, 7.112, 7.633], [4.61, 5.317, 8.835], [10.389, 8.049, 2.058], [2.937, 3.065, 4.201], [8.316, 8.926, 4.953], [6.136, 10.845, 6.566], [9.533, 0.523, 6.117], [2.475, 1.467, 10.068], [3.956, 7.52, 8.239], [7.319, 6.476, 4.652], [3.097, 3.694, 7.873], [9.98, 5.474, 8.738], [5.32, 7.304, 2.675], [9.389, 2.882, 9.47], [7.846, 1.66, 4.676], [9.23, 10.815, 9.009], [6.055, 3.789, 6.946], [6.484, 2.826, 2.223], [2.916, 6.935, 1.252], [4.193, 9.951, 8.965], [1.895, 1.821, 1.92], [0.708, 2.447, 7.252], [8.612, 3.028, 6.879], [3.349, 10.431, 0.713], [2.45, 10.879, 4.105]], "Ti": [[0.399, 6.59, 9.33], [1.872, 10.414, 10.371], [1.806, 1.72, 3.653], [0.498, 5.674, 4.916], [6.048, 5.442, 5.826], [5.234, 10.12, 10.493]]}}, "run_times": ["melt and quench on the learned potential PET-MAD-S 1.6 (with VASP's single points, to correct its pressure), 6 runs (97 to 100 atoms): 5,981 to 18,833 s each on 4 vCPUs (AMD EPYC).", "r²SCAN+rVV10 relaxation in VASP, 6 runs (97 to 100 atoms): 315 to 3,572 s each on 16 vCPUs (AMD EPYC, Intel Xeon).", "r²SCAN response to a field in VASP, 4 runs (97 to 100 atoms): 1,879 to 3,995 s each on 16 vCPUs (AMD EPYC, Intel Xeon).", "r²SCAN+rVV10 force constants in VASP, 4 runs (97 to 100 atoms): 872 to 1,062 s each on 16 vCPUs (AMD EPYC).", "r²SCAN+rVV10 elastic constants in VASP, 6 runs (97 to 100 atoms): 962 to 2,065 s each on 16 vCPUs (AMD EPYC, Intel Xeon).", "HSE06 levels in VASP, 4 runs (97 to 100 atoms): 271 to 366 s each on 16 vCPUs (AMD EPYC, Intel Xeon).", "r²SCAN optical spectrum in VASP, 4 runs (97 to 100 atoms): 655 to 792 s each on 16 vCPUs (Intel Xeon).", "r²SCAN response to a field in VASP (again, by damped steps, as the Born charges had missed their sum rule) (97 atoms): 6,928 s on 16 vCPUs (AMD EPYC)."]}